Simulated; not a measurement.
{"material": "amorphous SiO₂/largely crystalline HfO₂ with an oxide layer of 50% Dy and 50% Gd, at 3.6×10¹⁴ cations/cm²", "family": "thinner and thicker dipole layers between amorphous silica and largely crystalline hafnia", "design": {"dopant": "Dy", "codopant": "Gd", "share": 50, "cations": 4}, "added_cations_1e14_per_cm2": {"Dy": 1.81, "Gd": 1.81}, "method": "Learned potentials made this structure. NEP89 quenched the two films, and PET-MAD relaxed them, and then, with every mass set to 25 u, melted the middle of the stack at 5000 K, held it at 3200 K for 4.5 ps, cooled it to 1400 K in 9 ps and then to 100 K, and relaxed it. r²SCAN in VASP at 420 eV (PAW, Γ point, dipole correction) then relaxed it for up to 12 steps, towards 0.12 eV/Å. Atoms tagged 0 stayed where the potentials put them, and those tagged 2 moved as one body. A threshold shift is the vacuum step of a blank, which is the same stack with a layer of HfO₂, less this stack's. The learned potential is poor for open 4f shells, so it melted Y in place of Dy, and only the DFT relaxation tells the two apart. There Dy is trivalent, with its 4f electrons held in the core, so their levels are left out of the gap. The learned potential is poor for open 4f shells, so it melted Y in place of Gd, and only the DFT relaxation tells the two apart. There Gd is trivalent, with its 4f electrons held in the core, so their levels are left out of the gap. Our DFT code has no PAW file of Eu, Gd or Yb with 4f in the core, so VASP calculated these cells. The undoped ones are our DFT code's. The blank's layer has as many cations as this one. What HSE06 adds to the blank is taken from a blank with eight. No cell was tested for whether bonds still join the silica to the hafnia.", "check_against_measurements": "At this dose the method failed its check. With La, Al and Y, mean shifts from the blank were 0.165 V off, where predicting no shift gives 0.166, though the three came out in the measured order. From the stack with no layer, which wasn't the check's zero, they were 0.05 V off. The measured values were interpolated or scaled from other doses, and the other elements and quantities are unchecked at this one. Measured with Dy alone, in other stacks: about −0.25 V from a 1 nm cap, of which an unknown share reached the interface (Van Elshocht et al., Journal of Vacuum Science and Technology B 27, 209, 2009). Measured with Gd alone, in other stacks: about −0.35 V from a cap of unknown dose, though +0.11 V without the gate's silicon overlayer (Caraveo-Frescas et al., Applied Physics Letters, 2012).", "limits": "There is no silicon channel, gate metal or fixed charge, and the layer was put at the interface by hand. The potentials have no explicit long-range electrostatics. PET-MAD's energies favour large dipoles more than r²SCAN's do, so it probably exaggerates differences between layers. The slab's free faces can set its gap. The melt's height is fixed by an assumed volume for each oxide, which the added thickness mostly repeats.", "note": "This is one small glass. Its step scatters from glass to glass by 0.6 to 1.2 V, depending on the layer, so only the mean of many is a prediction. A state's shares are of its weight inside VASP's PAW spheres, and another division would give other shares.", "caution": "Some of these results are doubtful; see the notes after them.", "zero_of_the_shifts": "The blank only adds HfO₂ to HfO₂, which should shift nothing, yet its vacuum step lies 0.21 ± 0.05 V from that of the stack with no layer, for an unknown cause. So the zero of these shifts is unsure by about that much, and those from the blank were mostly more negative than the measured ones.", "threshold_shift_of_all_cells_V": {"mean": -0.305, "standard_error": 0.072, "cells": 127, "mean_from_the_stack_with_no_layer": -0.09}, "r2SCAN": {"vacuum_step_hafnia_less_silica_eV": -1.844, "slab_gap_eV": 3.835, "highest_filled_state_shares": {"O": 0.94, "Si": 0.01, "Hf": 0.0, "Gd": 0.0, "Dy": 0.05}, "lowest_empty_state_shares": {"O": 0.16, "Si": 0.0, "Hf": 0.84, "Gd": 0.0, "Dy": 0.0}, "threshold_shift_V": -0.527, "largest_force_left_eV_per_angstrom": 0.083, "dopants": {"Dy": {"effective_coordination_number": 4.85, "oxygen_bond_angstrom": 2.229, "share_of_its_oxygens_on_Si": 0.9, "share_of_its_oxygens_on_Hf": 0.4}, "Gd": {"effective_coordination_number": 5.98, "oxygen_bond_angstrom": 2.305, "share_of_its_oxygens_on_Si": 0.79, "share_of_its_oxygens_on_Hf": 0.5}}, "Si_O_Si_bridges": 37, "oxygens_on_one_Si": 23, "O_O_bonds": 0}, "structure_from_the_learned_potentials": {"cell_angstrom": [10.5, 10.5, 28.0], "elements": "O O Si O Si Si Si O O O O Si O O O O O O O Si O Si O Si O Si Si O O Si O Si O O O O O Si O O Si O Si Si O O Si O O O O Si Si O O O Si O Si O O O O O O O O Si O Si Si O O O O O Hf O O Hf Hf Hf O O Hf O O O O O Hf O O Hf Hf Hf Hf O O O O O Hf O Hf O O O Hf O O O O O O O Hf Hf Hf Hf Hf O Hf Hf O O O O O O Hf O O Hf O O O Hf O O Hf O O O O O O O O Gd Dy O Dy Gd", "tags": "1010111001001001011010101001001001000011101110100000010011100111011000101121211111112112222112121211112112212112222211111121211111112111122111111111111111", "positions_angstrom": [[3.612, 1.504, 10.0], [4.858, 1.587, 7.551], [5.061, 6.941, 9.477], [4.294, 5.002, 6.629], [0.393, 10.129, 13.353], [4.595, 1.478, 11.307], [4.281, 8.965, 11.281], [9.667, 4.363, 6.033], [8.791, 8.791, 8.177], [2.284, 4.164, 14.006], [9.619, 6.216, 7.697], [8.195, 3.984, 6.654], [4.87, 6.112, 10.935], [8.882, 0.385, 5.082], [7.023, 5.058, 6.298], [0.745, 5.276, 11.805], [2.601, 3.229, 5.817], [1.143, 8.758, 13.817], [8.421, 3.391, 11.165], [2.325, 1.642, 5.918], [10.296, 3.035, 14.726], [7.65, 1.052, 5.928], [4.769, 10.423, 11.719], [9.894, 7.629, 8.433], [6.802, 7.111, 12.756], [5.708, 5.776, 6.886], [1.197, 8.036, 6.157], [6.738, 0.146, 14.567], [0.794, 8.129, 7.755], [0.125, 5.529, 6.603], [5.378, 8.396, 10.189], [8.999, 10.402, 8.182], [2.305, 1.253, 7.521], [2.755, 8.768, 10.908], [0.942, 1.291, 5.176], [7.701, 0.554, 7.48], [5.988, 5.991, 8.473], [3.509, 1.893, 8.428], [8.355, 0.955, 12.077], [7.954, 6.336, 10.653], [5.287, 6.65, 12.459], [0.524, 9.231, 5.305], [8.087, 7.41, 11.811], [3.928, 10.498, 16.55], [10.442, 9.855, 11.792], [8.339, 3.732, 8.251], [1.378, 5.338, 13.274], [3.242, 3.494, 8.438], [4.696, 9.592, 6.994], [5.389, 7.23, 6.224], [7.774, 2.646, 5.875], [4.857, 0.524, 6.293], [4.173, 8.086, 6.902], [6.907, 2.58, 13.199], [3.883, 7.493, 8.395], [3.593, 0.827, 5.309], [8.959, 10.25, 11.176], [6.072, 1.997, 10.823], [10.288, 4.452, 15.486], [1.544, 5.079, 7.263], [6.196, 0.616, 5.394], [4.888, 9.115, 16.291], [4.909, 5.702, 13.706], [10.263, 7.234, 9.929], [0.556, 6.672, 5.536], [9.187, 0.365, 9.709], [2.316, 6.648, 13.28], [10.387, 0.167, 5.662], [2.803, 8.039, 6.041], [2.924, 4.26, 7.032], [7.417, 2.315, 11.688], [10.269, 0.291, 7.272], [4.952, 2.701, 19.377], [8.365, 1.018, 20.084], [5.999, 4.463, 21.094], [8.872, 4.875, 16.135], [1.724, 6.209, 22.071], [4.927, 6.211, 19.638], [5.377, 0.944, 16.767], [1.684, 6.205, 17.77], [9.805, 7.903, 14.835], [5.704, 3.0, 17.207], [5.253, 4.862, 16.795], [8.466, 7.981, 20.085], [9.409, 0.96, 21.849], [7.307, 3.027, 18.417], [2.428, 9.615, 16.383], [5.997, 0.962, 21.101], [8.195, 2.71, 22.196], [3.054, 7.961, 22.032], [6.887, 6.215, 20.476], [4.142, 2.142, 12.735], [3.349, 0.578, 18.08], [1.724, 9.706, 22.075], [3.941, 7.913, 20.198], [6.888, 2.712, 20.476], [1.463, 2.826, 18.07], [8.193, 6.205, 22.191], [0.924, 4.506, 16.672], [2.606, 7.891, 18.496], [1.773, 1.972, 16.352], [10.202, 6.078, 18.484], [9.411, 4.461, 21.836], [2.898, 6.47, 16.067], [5.481, 1.704, 14.392], [3.05, 0.959, 22.022], [10.473, 2.703, 21.133], [8.214, 8.224, 16.104], [6.888, 9.713, 20.479], [8.383, 4.443, 20.158], [2.471, 6.145, 20.228], [8.193, 9.707, 22.202], [10.472, 6.208, 21.135], [10.471, 9.706, 21.144], [5.997, 7.962, 21.103], [0.684, 4.456, 22.909], [3.875, 4.511, 20.155], [3.99, 0.929, 20.164], [6.846, 9.827, 16.406], [8.748, 4.584, 18.121], [2.325, 2.161, 14.523], [7.548, 6.25, 18.458], [9.409, 7.961, 21.845], [8.995, 7.743, 18.047], [3.052, 4.462, 22.021], [2.745, 4.481, 18.335], [0.808, 0.992, 18.748], [2.497, 9.777, 20.208], [10.159, 9.412, 18.244], [6.818, 2.724, 15.621], [4.011, 5.009, 15.284], [4.946, 9.671, 19.692], [0.684, 0.961, 22.918], [9.316, 0.813, 18.317], [0.278, 7.51, 16.524], [4.144, 2.984, 15.42], [9.93, 2.89, 18.143], [1.723, 2.708, 22.069], [0.683, 7.955, 22.916], [7.468, 9.631, 18.413], [1.702, 9.705, 18.248], [3.719, 0.541, 14.915], [8.452, 0.73, 16.565], [2.504, 2.656, 20.135], [1.215, 0.971, 13.403], [0.16, 5.671, 14.417], [9.373, 7.431, 12.855], [8.038, 8.95, 11.231], [4.483, 8.092, 12.71], [1.076, 7.621, 11.574], [9.212, 4.848, 9.909], [9.619, 10.002, 14.357], [3.15, 8.242, 14.73], [8.574, 1.646, 14.562]]}, "structure_after_r2SCAN": {"cell_angstrom": [10.5, 10.5, 28.0], "elements": "O O Si O Si Si Si O O O O Si O O O O O O O Si O Si O Si O Si Si O O Si O Si O O O O O Si O O Si O Si Si O O Si O O O O Si Si O O O Si O Si O O O O O O O O Si O Si Si O O O O O Hf O O Hf Hf Hf O O Hf O O O O O Hf O O Hf Hf Hf Hf O O O O O Hf O Hf O O O Hf O O O O O O O Hf Hf Hf Hf Hf O Hf Hf O O O O O O Hf O O Hf O O O Hf O O Hf O O O O O O O O Gd Dy O Dy Gd", "tags": "1010111001001001011010101001001001000011101110100000010011100111011000101121211111112112222112121211112112212112222211111121211111112111122111111111111111", "positions_angstrom": [[3.512, 1.435, 9.971], [4.858, 1.587, 7.551], [5.04, 6.913, 9.47], [4.294, 5.002, 6.629], [0.225, 9.971, 13.307], [4.498, 1.443, 11.252], [4.246, 8.961, 11.262], [9.667, 4.363, 6.033], [8.791, 8.791, 8.177], [2.095, 4.022, 13.857], [9.619, 6.216, 7.697], [8.195, 3.984, 6.654], [4.734, 6.073, 10.901], [8.882, 0.385, 5.082], [7.023, 5.058, 6.298], [0.561, 5.11, 11.643], [2.601, 3.229, 5.817], [0.998, 8.602, 13.711], [8.313, 3.342, 11.186], [2.325, 1.642, 5.918], [10.067, 2.932, 14.537], [7.65, 1.052, 5.928], [4.773, 10.408, 11.709], [9.894, 7.629, 8.433], [6.669, 7.035, 12.699], [5.708, 5.776, 6.886], [1.197, 8.036, 6.157], [6.496, -0.065, 14.409], [0.794, 8.129, 7.755], [0.125, 5.529, 6.603], [5.36, 8.352, 10.212], [8.999, 10.402, 8.182], [2.305, 1.253, 7.521], [2.724, 8.822, 10.847], [0.942, 1.291, 5.176], [7.701, 0.554, 7.48], [5.988, 5.991, 8.473], [3.509, 1.893, 8.428], [8.192, 0.871, 12.016], [7.821, 6.264, 10.577], [5.146, 6.599, 12.43], [0.524, 9.231, 5.305], [7.945, 7.339, 11.73], [3.645, 10.299, 16.363], [10.291, 9.726, 11.743], [8.339, 3.732, 8.251], [1.188, 5.184, 13.11], [3.242, 3.494, 8.438], [4.696, 9.592, 6.994], [5.389, 7.23, 6.224], [7.774, 2.646, 5.875], [4.857, 0.524, 6.293], [4.173, 8.086, 6.902], [6.687, 2.432, 13.121], [3.883, 7.493, 8.395], [3.593, 0.827, 5.309], [8.83, 10.174, 11.126], [5.944, 2.003, 10.726], [10.033, 4.337, 15.3], [1.544, 5.079, 7.263], [6.196, 0.616, 5.394], [4.608, 8.906, 16.11], [4.719, 5.694, 13.696], [10.161, 7.21, 9.931], [0.556, 6.672, 5.536], [9.145, 0.354, 9.708], [2.166, 6.471, 13.118], [10.387, 0.167, 5.662], [2.803, 8.039, 6.041], [2.924, 4.26, 7.032], [7.28, 2.259, 11.622], [10.269, 0.291, 7.272], [4.595, 2.48, 19.16], [8.005, 0.804, 19.861], [5.634, 4.248, 20.852], [8.604, 4.764, 15.926], [1.359, 5.994, 21.829], [4.558, 6.0, 19.431], [5.102, 0.724, 16.589], [1.387, 5.992, 17.633], [9.594, 7.731, 14.718], [5.351, 2.777, 17.042], [5.002, 4.667, 16.687], [8.096, 7.762, 19.867], [9.044, 0.745, 21.607], [6.965, 2.822, 18.228], [2.143, 9.428, 16.168], [5.632, 0.747, 20.859], [7.83, 2.495, 21.954], [2.688, 7.746, 21.79], [6.522, 6.0, 20.234], [3.944, 2.078, 12.656], [3.048, 0.338, 17.886], [1.359, 9.491, 21.832], [3.594, 7.71, 19.977], [6.522, 2.496, 20.234], [1.124, 2.648, 17.86], [7.828, 5.99, 21.949], [0.623, 4.336, 16.525], [2.307, 7.7, 18.283], [1.569, 1.853, 16.166], [9.858, 5.847, 18.279], [9.046, 4.246, 21.594], [2.636, 6.241, 15.949], [5.273, 1.501, 14.267], [2.684, 0.744, 21.78], [10.107, 2.488, 20.891], [7.966, 8.023, 15.935], [6.522, 9.498, 20.237], [8.024, 4.241, 19.925], [2.087, 5.914, 19.973], [7.827, 9.492, 21.96], [10.106, 5.993, 20.893], [10.106, 9.491, 20.902], [5.631, 7.747, 20.861], [0.319, 4.241, 22.667], [3.534, 4.292, 19.933], [3.631, 0.708, 19.944], [6.574, 9.598, 16.22], [8.396, 4.367, 17.891], [2.148, 2.029, 14.349], [7.212, 6.04, 18.245], [9.044, 7.746, 21.603], [8.683, 7.51, 17.866], [2.686, 4.247, 21.779], [2.467, 4.25, 18.117], [0.5, 0.785, 18.441], [2.12, 9.571, 19.977], [9.821, 9.186, 18.099], [6.568, 2.503, 15.531], [3.794, 4.838, 15.176], [4.579, 9.453, 19.499], [0.318, 0.746, 22.676], [9.009, 0.599, 18.134], [0.053, 7.328, 16.405], [3.934, 2.813, 15.289], [9.582, 2.685, 17.913], [1.358, 2.493, 21.827], [0.318, 7.74, 22.674], [7.103, 9.408, 18.22], [1.365, 9.479, 18.006], [3.475, 0.379, 14.742], [8.153, 0.486, 16.411], [2.136, 2.442, 19.91], [0.974, 0.849, 13.332], [-0.01, 5.554, 14.264], [9.221, 7.32, 12.766], [7.9, 8.882, 11.159], [4.355, 8.049, 12.678], [1.06, 7.596, 11.478], [9.174, 4.795, 9.952], [9.45, 9.814, 14.303], [2.963, 8.003, 14.633], [8.368, 1.498, 14.443]]}, "notes_on_the_results": {"known_limit": "Where our DFT code holds a lanthanide's 4f shell in the core, it uses pslibrary's PAW files with an added f projector. That projector was set by agreement with VASP, so a repeat in VASP isn't wholly independent. "}, "run_times": ["melt and quench of 2 cells with the learned potential PET-MAD, 64 runs (154 atoms): 1,922 to 4,210 s each on 4 vCPUs (AMD EPYC, Intel Xeon).", "r²SCAN relaxation in VASP, 128 runs (154 atoms): 624 to 10,352 s each on 16 vCPUs (AMD EPYC, Intel Xeon).", "HSE06 single point in VASP, 4 runs (154 atoms): 999 to 1,909 s each on 16 vCPUs (AMD EPYC, Intel Xeon)."]}